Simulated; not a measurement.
{"film": "IrAl", "face": "IrAl(110)", "precursor": "Ir(Me-amd)(CO)2", "co_reactants": ["AlCl3", "H2"], "abbreviations": {"HMe-amd": "N,N'-dimethylacetamidine, C4H10N2", "Me-amd": "N,N'-dimethylacetamidinate, C4H9N2"}, "about": "A calculated cycle of thermal atomic layer deposition (ALD), in growth on one face of the film itself, so it says nothing of nucleation on another material. Its values are calculated, and use a measurement only where they say so. The precursor and the process may never have been tried, and volatility wasn't calculated. * marks an adsorbed species, (g) a gas and (s) a solid. Formulas show which atoms are joined, and no multiple bonds.", "caveat": "In rev-vdW-DF2's tests of this slab with Cl, CO and an adatom, a finer k-mesh than the energies' moved an energy of adsorption by up to 0.04 eV (2.2%), a wider cell (where the site was the same) by 0.02 eV (1.0%), and more held layers by 0.08 eV (4.1%), where the percentages are of those energies' mean size.", "series": ["Thermal ALD on IrAl(110) with AlCl3 and then H2, in which the metal's precursor changes", "Thermal ALD on IrAl(110) from Ir(Me-amd)(CO)2, in which the co-reactant changes", "Thermal ALD from Ir(Me-amd)(CO)2 and AlCl3 and then H2, in which the film or its face changes"], "conditions": "Ir(Me-amd)(CO)2 at 10 Pa for 2 s, then AlCl3 at 100 Pa for 10 s, then H2 at 100 Pa for 10 s, each followed by 5 s in vacuum. Single AlCl3 units are in equilibrium with larger molecules, which are taken to land as such units with no barrier.", "method": {"slab": "The slab was cut from the crystal at rev-vdW-DF2's lattice (a = 3.006 Å), and is 6.5 Å thick, with its lowest 50% of atoms held and Al and Ir outermost. In rev-vdW-DF2 it had the lowest surface energy, by only 1 to 3%, of 8 endings of 5 low-index faces that aren't polar, each in its smallest cell, at chemical potentials midway between those of the film's equilibria with its two neighbouring solids.", "dft": "Plane-wave PAW DFT in our DFT code. Each adsorbed fragment and each step was calculated alone on a slab about 11 to 14 Å wide. Learned potentials proposed poses and paths, and rev-vdW-DF2 gave the structures and the adsorbates' harmonic vibrations. r²SCAN+rVV10, optB88-vdW and RPBE are single points on those. optB88-vdW is close kin to rev-vdW-DF2, so their agreement shows little. RPBE has no dispersion, and can leave a molecule unbound on those structures, which acts as a false barrier to its landing, so its kinetics means little for bulky precursors.", "network": "The steps were listed by rule: the loss of each ligand, the scissions of small fragments, chosen transfers of H and of ligands, and the ways to volatile products. A step outside that list may be faster. A metal complex or silane that any of our cycles doses is taken only in the pose in which it lands, even where a step makes it on the face. Some have a form that is lower by 0.2 to about 2 eV, so such a step can be far too slow. A larger ligand breaks down only by the one or two routes that a rough search with the learned potential PET-MAD found easiest, and takes H in one order. That choice matters: for one Ru precursor, adding other cycles' carbon fragments cut the growth 7 to 600 times, and the precursor's own deposition thousands of times. The co-reactant by itself runs on all this cycle's steps, which depend on the precursor's ligands, so its own deposit, and whether growth counts as self-limited, can differ greatly between cycles on one face.", "rates": "Harmonic transition-state theory, on the adsorbates' own modes less a saddle's lowest, with those under 50 cm⁻¹ raised to that, and ideal gases with their full entropy. There's no tunnelling, and equivalent paths count once. Diffusion and a molecule's landing in its adsorbed state are assumed to have no barrier. An atom joins or leaves a solid, with no barrier, as a bare adatom. On a flat face a lone one usually lies well above the solid, so the last ligand may leave more easily at a real step or island. A metal atom can also do so with one of the face's O, as at a kink, and in a further run with one halogen. Either can give etching, which may or may not be real. Where DFT's layers of a compound film's own elements, or of Al or Zn, gather into islands, atoms also pass straight between those and the solids, which can speed etching as well as growth, though a step's values are a lone adatom's. Other atoms first have to leave theirs.", "simulation": "Our own mean-field rate equations, with 15 sites a nm² and nothing fitted to measurements, ran from the clean face for up to 100 cycles. Residues can go on building up for thousands, so even a growth that isn't marked as still changing may later fall, or stop. By-products never return, one with a metal, Si or B but no C or H leaves no faster than its vapour pressure in that functional allows (where it isn't also a reactant, and the calculated solids and 100 Pa of O2 can make it up; RPBE's is often many powers of ten above the others', and can give false etching), and the face keeps its structure. In a cycle, residues stay on top and block the face, and a solid that their chemical potentials favour is only noted. The precursor was also run by itself, on the steps that all its cycles on this face share, and once more with its metal's carbides, nitrides, oxides and phosphides free to grow and one atomic layer of the film within reach. Any carbon of its own can also become graphite, with no barrier, in a third such run, and in no other. In those three its own O, and its N except on a nitride, are crowded as its other fragments are. No other solid has a surface of its own, so the model can miss the growth of an oxide that ends a real window. The cycles ended sooner only where they repeated exactly, or were very slow to integrate. Any others are marked as still changing if their deposit varied by over 5% plus 0.005 atoms a nm² in the last 30, unless they swing. A swing's mean can depend on the time steps. The metal and each calculated compound of the film's two elements can grow, with no barrier to nucleation or to mixing, though a bare metal atom reaches a compound only through its pure solid, and one atomic layer of the earlier film can react in each cycle, or in the whole of a reactant's run by itself. Many windows rest on that depth. Bare foreign adatoms that are under 1e-20 a site name no solid, unless the face also holds islands of them, or bare carbon chains. A gas whose solids weren't calculated is assumed to have another halide's vapour pressure: IrCl3 takes IrI3's. In rev-vdW-DF2 at 300 °C, 37 pairs of one metal's like chlorides, bromides and iodides, of which at least one was under 100 Pa, differed by a mean 0.8 powers of ten (6% of the free energy of vaporisation), and Mo's and Rh's fluorides by up to 4.", "crowding": "A fragment's binding weakens as in DFT's layers of it, or of one with the same two or more atoms other than H, and steeply beyond the densest, which a small cell can make too sharp for a large ligand. Any other, and NH3, is raised by the layer's spreading pressure times its van der Waals footprint, and if it's volatile by at most its binding. Any attraction in DFT's layers is left out, unless single atoms gather into islands. A gas with a calculated vapour pressure counts as volatile above 1e-4 Pa, a sharp switch that can itself start or stop the growth. Only this cycle's own layers lend their curves, so another cycle on this face may crowd the same fragment differently. A molecule that may lie on top of the layer takes almost no room, so one that evaporates slowly can pile up past a layer. A metal complex's saddle is raised as its reactants are, and any other by the mean of its two sides. There are no hydrogen bonds between unlike species, so NH3 and H2O are hindered too much. In 5678 of our rev-vdW-DF2 calculations of a fragment or a saddle in a layer of another, made after this rule was chosen, the mean rise was 0.52 eV, and 0.80 eV by this rule, whose mean error was 0.50 eV (77% of the rises' mean size). 40% of those layers were of O, CO, Cl or F, and 75% on pure metals. A full layer can jam, since a step's products need their whole size in it, which can give a false lack of growth. Growth can be very sensitive to those sizes: making one residue 7% smaller cut one cycle's a hundredfold, and giving fragments that differ only in H their own sizes, in place of one, moved some onsets by over 200 K, in several functionals alike. The model also assumes that H crowds only H, that bare metal atoms crowd only each other, that a co-reactant's own O, N, halogen, Si, B, Al or Zn species crowd only each other (but for O beside a halide or oxide precursor), and that all the rest crowd each other. In DFT's layers those groups do crowd each other. The assumption stands in for a real layer's defects and for reactions on top of it, so the groups' amounts can add up to more than a real face holds. One further run has a single group. Where a layer was calculated in two cells, and its lone fragment binds more strongly in the wider one than in the narrower, that gain is left out, as is any smaller repulsion."}, "checks_against_measurements": ["This model missed our pass mark against published processes (70% of each outcome right, and temperatures within 50 K, better than guessing their median and 75% in order). So did an earlier version, whose cases guided its changes. It ran at its own doses, on flat faces, and is fitted to no case, but wasn't built blind to any. Growth counted, self-limited or not, at any temperature that the paper tried, unless one foreign solid stayed favoured. The figures are rev-vdW-DF2's. Its new cases are too few for a pass. Of 6 processes that grew the metal, it grew it in 3, but all of those are just old cases with one more dose. In 6 that grew an oxide or a nitride, it grew no metal, but nothing else either. For 7 precursors, its temperatures of decomposition were a mean 219 K from the published ones (42% of the absolute temperature; +162 K with its sign), or 120 K (23%; +40 K) if their carbon can become graphite, against 85 K for guessing their median. Many of the published ones are only upper bounds, and one is disputed. On the old cases, which are no test of the changes, it grew the metal in 19 of the 24 that did (RPBE in 4, and rev-vdW-DF2 in 2 if every adsorbate crowds every other), and wrongly in 3 of the 11 that didn't. It was off by 78 K (16%; +58 K) in 18 lowest reported temperatures of growth, against 47 K for guessing, and by 267 K (50%; +255 K) in 8 of decomposition, or 126 K (24%; +37 K) with graphite, against 86 K. Temperatures outside 50 to 650 °C count as those ends, and without graphite 9 of the 15 precursors didn't decompose below 650 °C. Most of the processes that grew the metal burn the ligands of Ru, Rh or Ir, and none confirms the model's growth from a chloride, or of a silicide or an aluminide.", "Against the tabulated enthalpies of 26 whole reactions of 12 precursors (halides, carbonyls and RuO₄), for each molecule of precursor, the mean absolute error was 1.57 eV (47% of the mean size) in rev-vdW-DF2, 1.59 (47%) in r²SCAN+rVV10, 1.94 (57%) in optB88-vdW and 1.76 (52%) in RPBE. Every one was too far uphill in every method, so the methods' spread doesn't show this error. VASP repeated three of them in all but RPBE, and was a further 0.05 to 0.36 eV uphill (2% to 13% of the error). In rev-vdW-DF2, 93 differences between them of over 0.3 eV (5.1 on average) were 15% off, and 95% had the right sign. So rev-vdW-DF2 missed our pass mark (0.5 eV and 15%). For 3 that burn two precursors' ligands, the mean absolute error was 5.53 eV (8.9% of the mean size) in rev-vdW-DF2, 4.46 (7.1%) in r²SCAN+rVV10, 5.67 (9.1%) in optB88-vdW and 4.88 (7.8%) in RPBE. So rev-vdW-DF2 missed our pass mark (the same).", "Against 15 barriers of small molecules on Ru, Rh, Ir and NiAl, derived from measurements (three are those of functionals that match molecular beams, one of them RPBE), the mean absolute error was 0.41 eV (46% of the mean size) in rev-vdW-DF2, 0.50 (55%) in r²SCAN+rVV10, 0.35 (39%) in optB88-vdW and 0.16 (18%) in RPBE. On average rev-vdW-DF2 put the 7 from the gas 0.56 eV (77%) too low, the 5 splittings on the surface 0.29 eV (31%) too low and the 3 recombinations 0.28 eV (22%) too high. In rev-vdW-DF2, 29 differences between them of over 0.2 eV (0.87 on average) were 58% off, and 86% had the right sign. So rev-vdW-DF2 missed our pass mark (0.2 eV and 25%, with differences under 50% off and 85% right in sign). RPBE met it. Trends between faces are barely tested. No measured case had a halogen, a precursor or a large ligand, or was on Mo or a silicide.", "Against 9 binding energies of H, O and small molecules on Ru, Rh and Ir, derived from measurements, the mean absolute error was 0.33 eV (29% of the mean size) in rev-vdW-DF2, 0.49 (43%) in r²SCAN+rVV10, 0.33 (29%) in optB88-vdW and 0.29 (25%) in RPBE. In rev-vdW-DF2, all of them were too strong. RPBE's error is mostly that of NH₃ and two alkanes, which it binds too weakly or not at all. In rev-vdW-DF2, 7 differences between them of over 0.2 eV (0.61 on average) were 25% off, and 100% had the right sign. So rev-vdW-DF2 missed our pass mark (0.2 eV and 25%, with differences under 50% off and 85% right in sign). Trends between faces are barely tested. No measured case had a halogen, a precursor or a large ligand, or was on Mo or a compound."], "this_network": {"fragments": 89, "steps": {"with a saddle": 137, "with no saddle on their lowest proposed path": 1, "with an estimated top": 3, "dropped, since a fragment of theirs falls apart by itself": 1, "left out for want of a value": 1}, "layers": 21, "left_out": ["HCl* + O* → OH* + Cl*"]}, "how_steps_are_given": "Each functional's list is the reaction energy and the barrier (electronic, in eV), and log10 of the rate constant per second at 200, 300 and 400 °C. All are for the bare face, and count from reactants that lie apart, so crowding changes them. A rate is the constant times each reactant's coverage, and a landing's is for one site at its dose's pressure. The bonds and the prefactor are rev-vdW-DF2's, and the prefactor goes with the electronic barrier at 300 °C. The lists of fastest steps rank only scissions, chosen transfers and desorption, and not additions or most other reverse steps, which may be faster.", "cycle": {"simulation": "rev-vdW-DF2's at 125 °C", "outcome": "self-limited growth, off the film's composition, with solid Al2O3 favoured", "its last cycle's balance for each Ir atom, to two figures, without traces but with side reactions, which an endless supply of gas can make huge": "Ir(Me-amd)(CO)2(g) → Ir(s) + 0.061 Al(Me-amd)Cl2(g) + 0.93 CH3NC(CH3)NCH2(g) + 2 CO(g) + 0.44 H2(g) + 0.061 HCl(g)", "doubt": "For its gases to leave at 125 °C, the model's crowding has to weaken their binding: CH3NC(CH3)NCH2's by at least 1.2 eV. On a real face they may stay, or react in another way.", "route": "One closed route along that cycle's net flows, for one unit of Ir. Others run beside it, so its net reaction needn't be the balance. On balance this route takes up no AlCl3 and H2.", "net": {"reaction": "Ir(Me-amd)(CO)2(g) → Ir(s) + CH3NC(CH3)NCH2(g) + 2 CO(g) + 1/2 H2(g)", "electronic energy, and free energy at 200, 300 and 400 °C with each gas at 1 bar, in eV": {"rev-vdW-DF2": [2.55, 0.64, 0.3, -0.04], "r²SCAN+rVV10": [2.72, 0.8, 0.46, 0.12], "optB88-vdW": [2.55, 0.63, 0.29, -0.05], "RPBE": [2.53, 0.61, 0.27, -0.07]}, "agreement": "The functionals agree on the sign at 300 °C, where they differ by up to 0.19 eV, or 58% of its mean size.", "by_other_methods": {"about": "Enthalpy at 298 K, partly from measurement. The gases and the solid's free atoms are in each method, in Gaussians, with rev-vdW-DF2's vibrations. The atoms condense by their elements' measured enthalpies of sublimation (CRC Handbook, 2000), and a compound forms from its elements in rev-vdW-DF2. It has no spin–orbit coupling, whose lowering of a heavy atom would put deposition further downhill. No rate or simulation uses it. Against the tabulated enthalpies of 12 reductions of gaseous halides and oxides by H₂, the mean absolute error was 0.46 eV (20% of the mean size) in ωB97M-V, 0.55 (23%) in ωB97M(2) and 0.35 (15%) in CCSD(T). So ωB97M-V missed our pass mark (0.5 eV and 15%). On the 26 reactions by which the slabs' methods were checked, the mean absolute error was 0.72 eV (21% of the mean size) in ωB97M-V, 0.85 (25%) in ωB97M(2) and 0.32 (9.4%) in CCSD(T). On the 3 that burn ligands, the mean absolute error was 1.68 eV (2.7% of the mean size) in ωB97M-V, 1.68 (2.7%) in ωB97M(2) and 0.32 (2.1%) in CCSD(T) (on the 1 that gave a value). No scored case had Rh or Ir.", "enthalpy_at_25_°C_eV": {"CCSD(T)": 2.01, "ωB97M-V": 1.7, "ωB97M(2)": 2.52}}}, "doses": [{"dose": "Ir(Me-amd)(CO)2", "sum": "Ir(Me-amd)(CO)2(g) → Ir(s) + CH3NC(CH3)NCH2(g) + 2 CO(g) + 1/2 H2(g)", "steps": [{"step": "Ir(Me-amd)(CO)2(g) → Ir(Me-amd)(CO)2*", "rev-vdW-DF2": [-3.05, 0.0, 3.6, 3.6, 3.6], "r²SCAN+rVV10": [-3.48, 0.0, 3.6, 3.6, 3.6], "optB88-vdW": [-3.04, 0.0, 3.6, 3.6, 3.6], "RPBE": [-0.93, 0.0, 3.6, 3.2, 2.2]}, {"step": "Ir(Me-amd)(CO)2* → Ir(CH3NC(CH3)NCH2)(CO)2* + H*", "rev-vdW-DF2": [-0.12, 0.65, 8.5, 9.4, 10.1], "r²SCAN+rVV10": [-0.2, 0.59, 9.2, 10.0, 10.6], "optB88-vdW": [0.03, 0.8, 6.9, 8.2, 9.0], "RPBE": [-0.15, 0.54, 9.7, 10.4, 11.0], "bonds_at_the_saddle": "C–H 1.79 Å", "log10_prefactor": 15.2}, {"step": "Ir(CH3NC(CH3)NCH2)(CO)2* → Ir(CO)2* + CH3NC(CH3)NCH2*", "rev-vdW-DF2": [-0.66, 0.48, 7.3, 8.2, 8.8], "r²SCAN+rVV10": [-0.68, 0.56, 6.5, 7.5, 8.2], "optB88-vdW": [-0.78, 0.45, 7.7, 8.5, 9.1], "RPBE": [-0.76, 0.68, 5.2, 6.5, 7.4], "bonds_at_the_saddle": "Ir–N 2.79 Å", "log10_prefactor": 12.4}, {"step": "CH3NC(CH3)NCH2* → CH3NC(CH3)NCH2(g)", "rev-vdW-DF2": [2.9, 2.9, -10.4, -5.2, -1.6], "r²SCAN+rVV10": [3.21, 3.21, -13.7, -7.9, -3.9], "optB88-vdW": [2.87, 2.87, -10.2, -5.0, -1.4], "RPBE": [1.44, 1.44, 5.1, 7.6, 9.3], "log10_prefactor": 20.3}, {"step": "Ir(CO)2* → Ir(CO)* + CO*", "rev-vdW-DF2": [0.03, 0.57, 6.6, 7.6, 8.3], "r²SCAN+rVV10": [0.0, 0.54, 6.9, 7.8, 8.5], "optB88-vdW": [0.04, 0.63, 5.9, 7.1, 7.8], "RPBE": [0.02, 0.74, 4.8, 6.1, 7.0], "bonds_at_the_saddle": "Ir–C 2.59 Å", "log10_prefactor": 12.6}, {"step": "Ir(CO)* → Ir* + CO*", "rev-vdW-DF2": [0.16, 0.66, 5.6, 6.8, 7.7], "r²SCAN+rVV10": [0.14, 0.62, 6.0, 7.2, 8.0], "optB88-vdW": [0.18, 0.73, 4.9, 6.2, 7.2], "RPBE": [0.21, 0.85, 3.6, 5.1, 6.2], "bonds_at_the_saddle": "Ir–C 2.38 Å", "log10_prefactor": 12.6}, {"step": "CO* → CO(g)", "times": "2", "rev-vdW-DF2": [2.19, 2.19, -6.7, -2.8, -0.1], "r²SCAN+rVV10": [2.42, 2.42, -9.0, -4.7, -1.7], "optB88-vdW": [2.11, 2.11, -5.8, -2.0, 0.6], "RPBE": [1.85, 1.85, -3.1, 0.2, 2.5], "log10_prefactor": 16.5}, {"step": "2 H* → H2*, with no saddle by assumption", "times": "1/2", "note": "Many starts of H2* fell apart as they relaxed on the learned potential PET-MAD, so the simulation lets it split and rejoin with no saddle, beside any path that has one. DFT didn't test that.", "reaction_energy_eV": {"rev-vdW-DF2": 1.2, "r²SCAN+rVV10": 1.43, "optB88-vdW": 1.09, "RPBE": 1.04}}, {"step": "H2* → H2(g)", "times": "1/2", "rev-vdW-DF2": [0.04, 0.04, 11.7, 11.6, 11.5], "r²SCAN+rVV10": [0.04, 0.04, 11.7, 11.6, 11.5], "optB88-vdW": [0.06, 0.06, 11.5, 11.5, 11.4], "RPBE": [-0.01, 0.0, 12.2, 12.0, 11.9], "log10_prefactor": 11.9}, {"step": "Ir* → Ir(s)", "reaction_energy_eV": {"rev-vdW-DF2": -1.71, "r²SCAN+rVV10": -1.82, "optB88-vdW": -1.55, "RPBE": -1.53}}]}]}, "competing_reactions": {"fastest_steps_of_each_reactant_and_ligand": {"Ir(Me-amd)(CO)2*": [{"step": "Ir(Me-amd)(CO)2* → Ir(CO)2* + Me-amd*", "rev-vdW-DF2": [-0.37, 0.19, 10.6, 10.9, 11.2], "r²SCAN+rVV10": [-0.43, 0.18, 10.8, 11.1, 11.3], "optB88-vdW": [-0.33, 0.25, 9.9, 10.4, 10.7], "RPBE": [-0.66, 0.18, 10.7, 11.0, 11.3], "bonds_at_the_saddle": "Ir–N 2.62 Å", "log10_prefactor": 12.6}, {"step": "Ir(Me-amd)(CO)2* → Ir(Me-amd)(CO)* + CO*", "rev-vdW-DF2": [-0.78, 0.4, 9.9, 10.6, 11.1], "r²SCAN+rVV10": [-0.95, 0.37, 10.2, 10.9, 11.3], "optB88-vdW": [-0.71, 0.44, 9.5, 10.2, 10.8], "RPBE": [-0.84, 0.01, 13.0, 13.1, 13.1], "bonds_at_the_saddle": "Ir–C 2.87 Å", "log10_prefactor": 14.1}, {"step": "Ir(Me-amd)(CO)2* → Ir(CH3NC(CH3)NCH2)(CO)2* + H*", "values": "as above"}, {"step": "Ir(Me-amd)(CO)2* → Ir(Me-amd)(CO)2(g)", "rev-vdW-DF2": [3.05, 3.05, -10.7, -5.2, -1.3], "r²SCAN+rVV10": [3.48, 3.48, -15.3, -9.0, -4.6], "optB88-vdW": [3.04, 3.04, -10.6, -5.1, -1.3], "RPBE": [0.93, 0.93, 11.9, 13.1, 13.1], "log10_prefactor": 21.6}], "AlCl3*": [{"step": "AlCl3* → AlCl2* + Cl*", "rev-vdW-DF2": [-0.02, 0.26, 10.0, 10.5, 10.8], "r²SCAN+rVV10": [-0.01, 0.16, 11.1, 11.4, 11.6], "optB88-vdW": [0.02, 0.32, 9.3, 9.9, 10.3], "RPBE": [-0.01, 0.35, 9.0, 9.6, 10.1], "bonds_at_the_saddle": "Al–Cl 3.45 Å", "log10_prefactor": 12.8}, {"step": "AlCl3* → AlCl3(g)", "rev-vdW-DF2": [2.08, 2.08, -4.7, -1.1, 1.5], "r²SCAN+rVV10": [2.29, 2.29, -7.0, -2.9, -0.1], "optB88-vdW": [2.08, 2.08, -4.7, -1.1, 1.5], "RPBE": [1.08, 1.08, 5.9, 7.7, 9.0], "log10_prefactor": 17.2}], "H2*": [{"step": "H2* → 2 H*, with no saddle by assumption", "note": "Many starts of H2* fell apart as they relaxed on the learned potential PET-MAD, so the simulation lets it split and rejoin with no saddle, beside any path that has one. DFT didn't test that.", "reaction_energy_eV": {"rev-vdW-DF2": -1.2, "r²SCAN+rVV10": -1.43, "optB88-vdW": -1.09, "RPBE": -1.04}}, {"step": "H2* → H2(g)", "values": "as above"}, {"step": "H2* → 2 H*", "rev-vdW-DF2": [-1.2, 0.11, 10.2, 10.4, 10.5], "r²SCAN+rVV10": [-1.43, 0.03, 11.0, 11.0, 11.1], "optB88-vdW": [-1.09, 0.13, 10.0, 10.2, 10.3], "RPBE": [-1.04, 0.21, 9.1, 9.5, 9.8], "bonds_at_the_saddle": "H–H 0.77 Å", "log10_prefactor": 11.3}], "Me-amd*": [{"step": "Me-amd* → CH3NC(CH3)NCH2* + H*", "rev-vdW-DF2": [-0.42, 0.67, 7.1, 8.1, 8.8], "r²SCAN+rVV10": [-0.45, 0.64, 7.3, 8.3, 9.0], "optB88-vdW": [-0.41, 0.69, 6.8, 7.9, 8.6], "RPBE": [-0.24, 0.83, 5.4, 6.7, 7.6], "bonds_at_the_saddle": "C–H 1.40 Å", "log10_prefactor": 14.0}], "CO*": [{"step": "CO* → CO(g)", "values": "as above"}, {"step": "CO* → C* + O*", "rev-vdW-DF2": [1.5, 2.81, -17.1, -12.0, -8.4], "r²SCAN+rVV10": [1.54, 3.0, -19.1, -13.7, -9.8], "optB88-vdW": [1.4, 2.82, -17.2, -12.1, -8.5], "RPBE": [2.09, 3.19, -21.1, -15.4, -11.3], "bonds_at_the_saddle": "C–O 1.79 Å", "log10_prefactor": 12.7}]}, "the_precursor_alone": {"about": "One dose and purge of the precursor on the clean face at 400 °C, in rev-vdW-DF2's simulation.", "gases_given_off_less_taken_up_per_nm2": {"CO(g)": 6500, "Ir(Me-amd)(CO)2(g)": -3200, "CH3NC(CH3)NCH2(g)": 3200, "H2(g)": 1700, "HCN(g)": 94, "C2H2(g)": 42, "HMe-amd(g)": 0.3}, "left_on_each_nm2": {"C2*": 5.1, "Al(Me-amd)*": 2.6, "CN*": 0.82, "Ir*": 0.068}, "one_of_its_routes": "Ir(Me-amd)(CO)2(g) → Ir(s) + CH3NC(CH3)NCH2(g) + 2 CO(g) + 1/2 H2(g)", "steps": [{"step": "Ir(Me-amd)(CO)2(g) → Ir(Me-amd)(CO)2*", "values": "as above"}, {"step": "Ir(Me-amd)(CO)2* → Ir(Me-amd)(CO)* + CO*", "values": "as above"}, {"step": "Ir(Me-amd)(CO)* → Ir(CO)* + Me-amd*", "rev-vdW-DF2": [0.44, 0.5, 7.7, 8.6, 9.2], "r²SCAN+rVV10": [0.51, 0.55, 7.2, 8.2, 8.9], "optB88-vdW": [0.42, 0.47, 8.0, 8.9, 9.5], "RPBE": [0.2, 0.45, 8.1, 9.0, 9.6], "bonds_at_the_saddle": "Ir–N 2.89 Å", "log10_prefactor": 13.0}, {"step": "Me-amd* → CH3NC(CH3)NCH2* + H*", "values": "as above"}, {"step": "CH3NC(CH3)NCH2* → CH3NC(CH3)NCH2(g)", "values": "as above"}, {"step": "Ir(CO)* → Ir* + CO*", "values": "as above"}, {"step": "CO* → CO(g)", "times": "2", "values": "as above"}, {"step": "2 H* → H2*, with no saddle by assumption", "times": "1/2", "values": "as above"}, {"step": "H2* → H2(g)", "times": "1/2", "values": "as above"}, {"step": "Ir* → Ir(s)", "values": "as above"}]}, "by_thermodynamics": {"about": "Each reactant's most favourable overall reaction by itself or with the film, whatever its rate, among the calculated solids and this network's gases, by rev-vdW-DF2's free energy at 300 °C.", "Ir(Me-amd)(CO)2": {"reaction": "10/3 IrAl(s) + Ir(Me-amd)(CO)2(g) → 2/3 Al2O3(s) + 2 AlN(s) + 13/3 Ir(s) + 15/4 C(s) + 9/4 CH4(g)", "electronic energy, and free energy at 200, 300 and 400 °C with each gas at 1 bar, in eV": {"rev-vdW-DF2": [-9.59, -9.57, -9.53, -9.49], "r²SCAN+rVV10": [-10.18, -10.16, -10.12, -10.07], "optB88-vdW": [-10.24, -10.21, -10.17, -10.13], "RPBE": [-6.48, -6.45, -6.41, -6.37]}, "agreement": "The functionals agree on the sign at 300 °C, where they differ by up to 3.76 eV, or 42% of its mean size."}, "AlCl3": {"reaction": "AlCl3(g) → 1/2 [AlCl3]2(g)", "electronic energy, and free energy at 200, 300 and 400 °C with each gas at 1 bar, in eV": {"rev-vdW-DF2": [-0.63, -0.22, -0.14, -0.06], "r²SCAN+rVV10": [-0.72, -0.3, -0.23, -0.15], "optB88-vdW": [-0.65, -0.24, -0.16, -0.08], "RPBE": [-0.46, -0.05, 0.03, 0.11]}, "agreement": "The functionals disagree on the sign at 300 °C, where they differ by up to 0.26 eV, or 186% of its mean size."}, "H2": "none"}, "decomposition_in_the_gas": {"method": "Single points in Gaussian bases in our DFT code, on PBE0-D3(BJ) structures, for the single steps that a search with the learned potential OrbMol-v2 found likeliest. Saddles have transition-state theory's rates, and bonds that break without one a ceiling, from rejoining at every collision. The rates are for 10 Pa of the vapour in 100 Pa of N2, and are forward ones alone, so less is lost where the products rejoin. Surfaces, chains and routes of several steps aren't counted, and can be far faster. Against 5 measured rates of silanes' and aluminium alkyls' eliminations at high pressure, the rates were off by a mean factor of 18.1 in ωB97M-V, 19.8 in PBE0-D3(BJ) and 86.0 in r²SCAN-D4. As free-energy barriers, in ωB97M-V, 8 differences between them of over 0.2 eV (0.68 on average) were 29% off, and 100% had the right sign. So ωB97M-V missed our pass mark (tenfold, with differences under 50% off and 85% right in sign). No transition metal's rate was checked, nor the slowing at low pressure. These rates aren't in the simulation.", "Ir(Me-amd)(CO)2": {"fastest_at_400_°C": "Ir(Me-amd)(CO)2 → Ir(Me-amd)(CO) + CO", "log10 of a ceiling on the calculated channels' forward rate per second at 200, 300 and 400 °C": {"ωB97M-V": [-10.6, -5.5, -1.9], "PBE0-D3(BJ)": [-13.8, -8.2, -4.2], "r²SCAN-D4": [-14.9, -9.1, -5.0], "ωB97M(2)": [-12.5, -7.1, -3.3], "CCSD(T)": [-11.4, -6.2, -2.5]}}, "AlCl3": {"fastest_at_400_°C": "AlCl3 → AlCl2 + Cl", "log10 of a ceiling on the calculated channels' forward rate per second at 200, 300 and 400 °C": {"ωB97M-V": [-40.4, -30.4, -24.0], "PBE0-D3(BJ)": [-38.6, -28.8, -22.6], "r²SCAN-D4": [-38.8, -29.1, -22.9], "ωB97M(2)": [-39.3, -29.6, -23.4], "CCSD(T)": [-39.3, -29.6, -23.4]}, "notes_on_the_results": {"doubts": ["The splitting of Al2Cl6 isn't counted as decomposition. In ωB97M-V, 0.134% of the formula units in 10 Pa are single AlCl3 at 100 °C, and 99.8% at 400 °C. The total lacks their reactions with each other, and the oligomers' own channels."]}}, "H2": {"fastest_at_400_°C": "H2 → 2 H", "log10 of a ceiling on the calculated channels' forward rate per second at 200, 300 and 400 °C": {"ωB97M-V": [-39.8, -31.6, -25.8], "PBE0-D3(BJ)": [-38.0, -30.1, -24.5], "r²SCAN-D4": [-39.4, -31.3, -25.6], "ωB97M(2)": [-39.8, -31.6, -25.8], "CCSD(T)": [-40.2, -31.9, -26.1]}}}}, "simulated_growth": {"about": "Simulated every 25 °C. Growth is the metal's atoms a nm² in the last cycle, and counts from 0.15. It's unlimited, as in chemical vapour deposition, if it's over 30 or if a dose of the precursor by itself still deposits over a quarter as much after 200 to 1,900 s of it, on the shared steps, which lack any traps or routes that this cycle's add. That deposit may then still be changing, by tenfold or more. What one reactant deposits otherwise is named at about that share, and etching is a net loss of the metal. Such rates assume an endless supply of gas. Self-limited growth needn't be saturated, since the cycle may clear the residues that stop a reactant by itself. A window is where growth is self-limited, the metal's share of the deposit is within 9 at.% of the film's, the precursor doesn't go on depositing with its residues, and no foreign solid is named. One is named only if it's favoured at the end of every dose (in unlimited growth, of the precursor's), among the elements and the incomplete set of compounds, nearly all binary, that were calculated. The face also has to hold over one atom a nm² of each of its foreign elements, even if only in whole ligands, so a solid may be favoured within a window too. Of several, the one that gains most for each of its atoms is named, though another may be more stable. Wherever growth passed those tests as self-limited, up to five cycles were also run with the precursor's dose 100 times as long, and likewise with that of any co-reactant with Al or Zn. The precursor's part of a deposit is its metal, and that co-reactant's is all the rest. Unless that part was then under 4.5 atoms a nm², or under 7.5 times the usual growth, whole runs followed with the dose 10 and 100 times as long, and one that swings gives its mean. A rise from one length to the next is steep if each usual dose's length adds over 0.15 atoms a nm², and over a quarter of the usual growth. Growth doesn't count as self-limited where that part passes 45 atoms a nm² (80 for the precursor on a metal, with a co-reactant of Si or B, or with one of Al or Zn where the precursor alone deposits under 0.15) with or after a steep rise, even if it then levels off. Where the hundredfold dose gave under 45, but over 13.5 and over 22.5 times the usual growth, a dose 1,000 times as long was run too, which counts only if its own rise is steep. All those runs start from the clean face, which a longer dose can poison sooner, so a rise can be missed. The amounts are given up to 400 °C, and not for the further runs. All four functionals put every checked deposition from a halide, a carbonyl or RuO4 too far uphill, by about half of its enthalpy's mean size, so a lack of growth, or etching, may be false even where they agree.", "doubt": "Any metal from the precursor by itself grows at this compound face's rates, though it would soon cover the face, so such growth may be false. As the precursor lands, a ligand already lets go of much of its hold on the metal, so its binding includes that, and its first barriers aren't those of the whole molecule. Whether a search finds such a form is partly chance, and can make similar precursors' binding differ by over 2 eV. The precursor's carbon has no sink in the model's main runs, so any that stays shuts the face, and limits the growth by assumption. A lack of deposition by the precursor alone, or a window's upper end, is therefore no sign that it's stable. In the other limit, if its carbon can also become graphite with no barrier, which may be too easy, the precursor alone first goes on depositing at 125 °C in rev-vdW-DF2. Only bare C atoms and chains become graphite, so any other fragments can jam the face, and delay that by over 100 K. Growth counts as self-limited at 175 °C in r²SCAN+rVV10, though it's unlimited at a lower temperature. Only thresholds tell the two apart, so it may still rise in step with the dose.", "rev-vdW-DF2": {"outcomes": {"50 °C": "no growth of IrAl", "75 °C": "no growth of IrAl, with solid Al2O3 favoured", "100 to 125 °C": "self-limited growth, off the film's composition, with solid Al2O3 favoured", "150 °C": "unlimited growth, off the film's composition, with solid Al2O3 favoured", "175 °C": "unlimited growth, off the film's composition, with solid AlN favoured", "200 to 650 °C": "unlimited growth, off the film's composition, with solid C favoured"}, "°C": [100, 150, 200, 250, 300, 350, 400], "Ir in a cycle": [0.17, 3.3, 17, 220, 970, 2400, 3200], "Al in a cycle": [-0.027, 0, 0, 0.23, 1.6, 0.99, 0.4], "Ir from the precursor alone, with no sink for its carbon": [0.029, 1.5, 12, 130, 890, 2400, 3200], "Ir from the precursor alone, if its residues can form solids, and its carbon graphite, with no barrier": [0.029, 1.7, 14, 160, 1200, 4400, 10000], "atoms a nm² in a cycle with longer doses of Ir(Me-amd)(CO)2": {"125 °C": {"times as long": [1, 10, 100], "Ir": [1.2, 1.8, 8.6]}}, "still_changing_in_the_last_cycle": "100 °C", "C left in broken ligands by its first dose": [0.24, 0.43, 1.4, 8.2, 8.8, 9.5, 11], "at_75_°C_where_the_cycles_give_no_growth": {"left_on_each_nm2": {"H*": 7.8, "Ir(CO)2*": 3.7, "Cl*": 2.4, "AlHCl2*": 1.1}, "most_limiting_step": "Ir(CO)* → Ir* + CO*, in the dose and purge of H2. Its barrier on the bare face is 0.66 eV. Made ten times faster both ways, it raises the growth a few cycles later from 0.011 to 0.043, the most of 12 tried that pile up no residue. Over the last 20 of 200 more cycles the mean growth is 0.039 with that haste, and 0.011 without. It makes a bare adatom, which real growth may not need."}}, "r²SCAN+rVV10": {"outcomes": {"50 °C": "no growth of IrAl", "75 to 100 °C": "no growth of IrAl, with solid Al2O3 favoured", "125 °C": "self-limited growth, off the film's composition, with solid Al2O3 favoured", "150 °C": "unlimited growth, off the film's composition, with solid Al2O3 favoured", "175 °C": "self-limited growth, off the film's composition, with solid Al2O3 favoured", "200 °C": "unlimited growth, off the film's composition, with solid AlN favoured", "225 to 650 °C": "unlimited growth, off the film's composition, with solid C favoured"}, "°C": [100, 150, 200, 250, 300, 350, 400], "Ir in a cycle": [0.026, 1.1, 6.3, 57, 300, 1400, 3400], "Al in a cycle": [0, 0, 0, 0.069, 0.79, 1.7, 1.4], "Ir from the precursor alone, with no sink for its carbon": [0.0056, 0.3, 2.4, 32, 270, 1300, 3400], "Ir from the precursor alone, if its residues can form solids, and its carbon graphite, with no barrier": [0.0056, 0.37, 2.5, 41, 350, 1900, 6300], "atoms a nm² in a cycle with longer doses of Ir(Me-amd)(CO)2": {"175 °C": {"times as long": [1, 10, 100], "Ir": [2.7, 8.4, 52]}}, "still_changing_in_the_last_cycle": "150 °C", "C left in broken ligands by its first dose": [1.5, 1.1, 2.3, 8.7, 8.5, 8.5, 9.4], "at_100_°C_where_the_cycles_give_no_growth": {"left_on_each_nm2": {"H*": 13, "Cl*": 4.4, "Ir(CO)2*": 3.6, "AlHCl2*": 0.68}, "most_limiting_step": "CO* → CO(g), in the dose and purge of Ir(Me-amd)(CO)2. Its barrier on the bare face is 2.42 eV. Made ten times faster both ways, it raises the growth a few cycles later from 0.026 to 0.1, the most of 12 tried that pile up no residue. Over the last 20 of 200 more cycles the mean growth is 0.057 with that haste, and 0.02 without."}}, "optB88-vdW": {"outcomes": {"50 °C": "no growth of IrAl", "75 to 100 °C": "no growth of IrAl, with solid Al2O3 favoured", "125 °C": "unlimited growth, off the film's composition, with solid Al2O3 favoured", "150 °C": "unlimited growth, off the film's composition, with solid C favoured", "175 °C": "unlimited growth, off the film's composition, with solid Al2O3 favoured", "200 to 650 °C": "unlimited growth, off the film's composition, with solid C favoured"}, "°C": [100, 150, 200, 250, 300, 350, 400], "Ir in a cycle": [0.12, 3.9, 17, 300, 390, 460, 540], "Al in a cycle": [-0.039, 0, 0, 0.063, 1.3, 0.67, 0.22], "Ir from the precursor alone, with no sink for its carbon": [0.024, 1.5, 10, 86, 160, 140, 120], "Ir from the precursor alone, if its residues can form solids, and its carbon graphite, with no barrier": [0.024, 1.6, 14, 150, 580, 1400, 3300], "C left in broken ligands by its first dose": [0.3, 0.036, 0.31, 6.1, 9.7, 10, 11], "at_100_°C_where_the_cycles_give_no_growth": {"left_on_each_nm2": {"H*": 3.9, "Ir(CO)2*": 3.6, "AlCl2*": 3.0, "Cl*": 0.63}, "most_limiting_step": "Ir(CO)* → Ir* + CO*, in the dose and purge of AlCl3. Its barrier on the bare face is 0.73 eV. Made ten times faster both ways, it raises the growth a few cycles later from 0.12 to 0.39, the most of 11 tried that pile up no residue. Over the last 20 of 200 more cycles the mean growth is 0.36 with that haste, and 0.11 without. It makes a bare adatom, which real growth may not need."}}, "RPBE": {"outcomes": {"50 to 100 °C": "no growth of IrAl", "125 to 150 °C": "unlimited growth, off the film's composition", "175 to 275 °C": "unlimited growth, off the film's composition, with solid C favoured", "300 to 325 °C": "unlimited growth, off the film's composition", "350 to 400 °C": "unlimited growth, off the film's composition, with solid C favoured", "425 to 650 °C": "unlimited growth, off the film's composition"}, "°C": [100, 150, 200, 250, 300, 350, 400], "Ir in a cycle": [0.023, 0.48, 3.9, 20, 63, 170, 430], "Al in a cycle": [0, 0, 0, 0, 0, 0, 0], "Ir from the precursor alone, with no sink for its carbon": [0.02, 0.27, 3.4, 19, 63, 170, 420], "Ir from the precursor alone, if its residues can form solids, and its carbon graphite, with no barrier": [0.02, 0.27, 3.4, 19, 63, 170, 430], "C left in broken ligands by its first dose": [0, 0, 0, 0, 0, 0, 0], "at_100_°C_where_the_cycles_give_no_growth": {"left_on_each_nm2": {"CO*": 4.1, "H*": 0.63, "Ir(CO)2*": 0.25}, "most_limiting_step": "CO* → CO(g), in the dose and purge of AlCl3. Its barrier on the bare face is 1.85 eV. Made ten times faster both ways, it raises the growth a few cycles later from 0.023 to 0.089, the most of 13 tried that pile up no residue. Over the last 20 of 200 more cycles the mean growth is 0.091 with that haste, and 0.023 without."}}, "rev-vdW-DF2, if every adsorbate crowds every other": {"50 °C": "no growth of IrAl", "75 to 125 °C": "self-limited growth, off the film's composition, with solid Al2O3 favoured", "150 to 175 °C": "unlimited growth, off the film's composition, with solid C favoured", "200 °C": "growth, off the film's composition; the deposit rises steeply with a longer dose of Ir(Me-amd)(CO)2, to several layers", "225 to 650 °C": "unlimited growth, off the film's composition, with solid C favoured"}, "rev-vdW-DF2, if a metal atom can join or leave the film with one halogen, as at a kink": {"50 °C": "no growth of IrAl", "75 °C": "no growth of IrAl, with solid Al2O3 favoured", "100 to 125 °C": "self-limited growth, off the film's composition, with solid Al2O3 favoured", "150 °C": "unlimited growth, off the film's composition, with solid Al2O3 favoured", "175 °C": "unlimited growth, off the film's composition, with solid AlN favoured", "200 to 650 °C": "unlimited growth, off the film's composition, with solid C favoured"}}, "one_simulated_cycle": {"about": "Cycle 100 of rev-vdW-DF2's simulation at 125 °C, on each nm². Only the largest amounts are given.", "doses": [{"dose": "Ir(Me-amd)(CO)2", "gases_given_off_less_taken_up": {"CO(g)": 2.0, "Ir(Me-amd)(CO)2(g)": -1.1, "CH3NC(CH3)NCH2(g)": 1.1, "H2(g)": 0.76, "Al(Me-amd)Cl2(g)": 0.07}, "left_after_its_purge": {"Cl*": 7.6, "H*": 3.8, "Ir(CO)2*": 3.3, "CO*": 0.42, "CN*": 0.32, "CNH*": 0.055}, "change_in_solids": {"Ir(s)": 0.24}}, {"dose": "AlCl3", "gases_given_off_less_taken_up": {"H2(g)": 0.5, "CO(g)": 0.17, "[AlCl3]2(g)": -0.048, "AlCl3(g)": 0.016}, "left_after_its_purge": {"Cl*": 7.6, "Ir(CO)2*": 2.8, "H*": 2.8, "CO*": 1.3, "CN*": 0.34, "AlCl3*": 0.057}, "change_in_solids": {"Ir(s)": 0.51}}, {"dose": "H2", "gases_given_off_less_taken_up": {"H2(g)": -0.75, "CO(g)": 0.14, "HCl(g)": 0.067, "AlCl3(g)": 0.0076}, "left_after_its_purge": {"Cl*": 7.6, "H*": 4.1, "Ir(CO)2*": 2.4, "CO*": 1.9, "CN*": 0.3, "CNH*": 0.078}, "change_in_solids": {"Ir(s)": 0.41}}]}, "simulated_window_up_to_400_°C": {"rev-vdW-DF2": "none", "r²SCAN+rVV10": "none", "optB88-vdW": "none", "RPBE": "none", "agreement": "No functional has one.", "rev-vdW-DF2, if every adsorbate crowds every other": "none", "rev-vdW-DF2, if the steps whose tops weren't found have no barrier": "none", "rev-vdW-DF2, if a metal atom can join or leave the film with one halogen, as at a kink": "none", "self-limited growth, without the window's other conditions": {"rev-vdW-DF2": "100 to 125 °C", "r²SCAN+rVV10": "125 and 175 °C", "optB88-vdW": "none", "RPBE": "none"}}}